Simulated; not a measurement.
{"formula": "GdPd3", "space_group": "Pm-3m", "property": "relaxed structure and ground state", "method": {"name": "PBE", "program": "VASP 6.6.1", "in_general": "The crystal is relaxed with density functional theory in VASP, a plane-wave PAW code, using PBE, a GGA functional, with spin. DFT starts from a learned potential's guess (PET-MAD or PET-OMat) where that lies near the starting structure, and from the starting structure too where the guess goes far. A few collinear magnetic orders are tried wherever a moment survives, and the relaxation keeps the starting symmetry unless such an order lowers it. All this is at 0 K, for perfectly ordered crystals, without zero-point energy, spin–orbit coupling, a Hubbard U or long-range dispersion forces. VASP gives the energies, forces and stresses, and our own optimiser moves the atoms and the cell, with the stress corrected for the finite cutoff."}, "caution": "Some of these results are doubtful; see the notes after them.", "structure": {"cell": {"a": 4.149}, "sites": [["Gd", "1a", 0, 0, 0], ["Pd", "3c", 0, 0.5, 0.5]], "relaxed_in": "PBE", "starting_structure": "a measured one from the Crystallography Open Database", "before_relaxation": {"space_group": "Pm-3m", "cell": {"a": 4.08}, "sites": [["Gd", "1a", 0, 0, 0], ["Pd", "3c", 0, 0.5, 0.5]]}}, "values": {"volume_Å3_per_atom": 17.86, "density_g_per_cm3": 11.08, "formation_energy_eV_per_atom": -0.841, "band_gap_eV": 0.0, "magnetic_order": "antiferromagnetic", "net_spin_moment_μB_per_formula_unit": 0.0, "largest_atomic_spin_moment_μB": 6.94}, "measured": ["Measured at an unlisted temperature: a = 4.080 Å (Pramana, Journal of Physics 22, 329, 1984; COD 1522422). The relaxed volume is 5.2% larger."], "notes_on_the_results": {"notes": ["Relaxed GdPd₃: space group Pm-3m, 4 atoms in the primitive cell, 17.86 Å³ per atom, 11.08 g/cm³", "Neighbours: Gd has 12 Pd at 2.93 Å [cuboctahedron]. Pd has 4 Gd at 2.93 Å and 8 Pd at 2.93 Å [cuboctahedron].", "Formation energy: −0.841 eV per atom, from hcp Gd (space group P6_3/mmc, antiferromagnetic in PBE, unlike the real metal) and fcc Pd (space group Fm-3m, ferromagnetic in PBE, unlike the real metal).", "Magnetism: undecided, since the lowest states are too close to rank with confidence. One has a net moment of 7.1 μB per formula unit, and the results here are for another, which is antiferromagnetic, with no net moment. Spins are opposed in all of the Gd–Gd pairs at 4.15 Å and in none at 5.87 Å. The spins form alternating (111) layers, 2.4 Å apart. The moments within atomic spheres, whose radii are about 0.4 of each atom's shortest bond and so grow with it, are Gd ±6.94 μB.", "This is the lowest state found from four collinear starts. On the structure relaxed from parallel spins, rougher runs with fewer k-points give the states these energies in meV per Gd, by the share of Gd–Gd pairs that are opposed: this order (all at 4.15 Å), −1.9; parallel, 0; 2/3 at 4.15 Å, 0.0; 1/3 at 4.15 Å, +1.0. With the full k-points, and relaxed only where that promised a gain, this state lies 3.0 meV per Gd below parallel spins. Relaxing this order promised next to no gain, so its structure is the one to which the parallel start relaxed.", "Band gap (PBE): none, so it is a metal. The density of states at the Fermi level, averaged over about 0.1 eV, is 0.34 per eV per atom."]}, "run_times": {"this_calculation": ["VASP, PBE single point, 7 runs (spin-polarised): from 25 s (4 atoms, 5×5×5 k-mesh, light settings) to 3.4 min (8 atoms, 9×9×9 k-mesh) on 16 vCPUs (AMD EPYC), summing to 9.9 min.", "The learned potential PET-OMat, finite-difference Hessian to precondition DFT's relaxation, 2 runs (4 atoms): 7 to 10 s each on 4 vCPUs (AMD EPYC).", "VASP, PBE relaxation, 2 runs (4 atoms, spin-polarised, 2 steps): 57 s (7×7×7 k-mesh) and 2.0 min (1,458 k-points) on 16 vCPUs (AMD EPYC).", "VASP, PBE single point with band energies (8 atoms, 9×9×9 k-mesh, bands at 47 k-points, spin-polarised): 3.8 min on 16 vCPUs (AMD EPYC).", "Together these used 4.4 vCPU-hours."]}}